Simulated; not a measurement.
{"formula": "Zr2Co", "space_group": "C2/m", "property": "Bader charges", "method": {"name": "r²SCAN, with Bader's analysis of the density", "program": "our DFT code", "known_error": "In our tests on over 100 crystals, our DFT code's and VASP's mean charges of an element differed by 0.01 e in the median, and by about 0.3 e at most, in perchlorates, where our DFT code's match a calculation with all the electrons."}, "notes": ["Sites are numbered by element in the order of the structure's list, and are given only where an element's atoms differ by 0.05 e or more.", "A Bader charge is not an oxidation state: in a salt it's usually smaller, and in an alloy it also counts how the atoms share the space.", "Our own script averages the atoms' charges, and gives any maximum of the density on a bond between two like atoms of a non-metal or metalloid to those atoms.", "Electrons between the atoms, as in an electride, count as an atom's unless the density has a maximum there.", "The remaining notes are on the crystal's structure and ground state.", "r²SCAN puts the magnetic metals Cr, Fe and Co too low in energy beside many of their compounds, so one that has been made can seem unstable, most of all where that element is among its competing phases."], "structure": {"cell": {"a": 11.094, "b": 3.345, "c": 7.46, "beta": 125.81}, "sites": [["Zr", "4i", 0.0874, 0, 0.3747], ["Zr", "4i", 0.334, 0, 0.9223], ["Co", "4i", 0.3631, 0, 0.3243]], "relaxed_in": "r²SCAN", "starting_structure": "a calculated one from the Alexandria database"}, "values": {"mean_charges_e": {"Zr": 0.88, "Co": -1.76}, "charges_of_unlike_sites_e": {"Zr1": 1.05, "Zr2": 0.71}, "mean_basin_volumes_Å3": {"Zr": 18.2, "Co": 19.8}}, "ground_state": {"method": "r²SCAN", "program": "our DFT code", "energy_above_hull_meV_per_atom": 55, "magnetic_order": "none"}, "run_times": {"this_property": ["Our DFT code, r²SCAN single point with Bader charges (6 atoms, 800 k-points): 31 s on 4 vCPUs (AMD EPYC)."]}}